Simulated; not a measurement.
{"material": "amorphous SiO₂/largely crystalline HfO₂ with an oxide layer of 50% Mg and 50% Nb", "family": "dipole layers between amorphous silica and largely crystalline hafnia", "design": {"dopant": "Nb", "codopant": "Mg", "share": 50}, "added_cations_1e14_per_cm2": {"Mg": 3.63, "Nb": 3.63}, "method": "Learned potentials made this structure. NEP89 quenched the two films, and PET-MAD relaxed them, and then, with every mass set to 25 u, melted the middle of the stack at 5000 K, held it at 3200 K for 4.5 ps, cooled it to 1400 K in 9 ps and then to 100 K, and relaxed it. r²SCAN at 500 eV (PAW, Γ point, dipole correction) then relaxed it for up to 12 steps, towards 0.12 eV/Å. Atoms tagged 0 stayed where the potentials put them, and those tagged 2 moved as one body. The undoped stacks' and crystalline oxides' values were calculated beforehand in the DFT code, with the same PAW files. A threshold shift is the vacuum step of a blank, which is the same stack with a layer of HfO₂, less this stack's.", "check_against_measurements": "This method missed its check: for six elements, differences between mean shifts were 0.32 V off, where 0.25 was allowed and predicting no change gives 0.44. That supports a large change's direction, and not its size. The other quantities are unchecked. No measured shift was compared for Nb.", "limits": "There is no silicon channel, gate metal or fixed charge, and the layer was put at the interface by hand. The potentials have no explicit long-range electrostatics. PET-MAD's energies favour large dipoles more than r²SCAN's do, so it probably exaggerates differences between layers. The slab's free faces can set its gap. The melt's height is fixed by an assumed volume for each oxide, which the added thickness mostly repeats.", "note": "This is one small glass. Its step scatters from glass to glass by 0.6 to 1.2 V, depending on the layer, so only the mean of many is a prediction. A state's shares are as the DFT code divides it among the atoms, and another division would give other shares.", "zero_of_the_shifts": "The blank only adds HfO₂ to HfO₂, which should shift nothing, yet its vacuum step lies 0.26 ± 0.05 V from that of the stack with no layer, for an unknown cause. So the zero of these shifts is unsure by about that much, and those from the blank were mostly more negative than the measured ones. This layer's mean shift is negative from the blank and positive from the stack with no layer, so the calculation doesn't show which way it moves a threshold.", "threshold_shift_of_all_cells_V": {"mean": -0.062, "standard_error": 0.082, "cells": 128, "mean_from_the_stack_with_no_layer": 0.203}, "r2SCAN": {"vacuum_step_hafnia_less_silica_eV": -3.07, "slab_gap_eV": 2.092, "highest_filled_state_shares": {"O": 0.95, "Si": 0.04, "Hf": 0.0, "Nb": 0.0, "Mg": 0.01}, "lowest_empty_state_shares": {"O": 0.31, "Si": 0.0, "Hf": 0.04, "Nb": 0.65, "Mg": 0.0}, "threshold_shift_V": 1.443, "largest_force_left_eV_per_angstrom": 0.777, "dopants": {"Mg": {"effective_coordination_number": 4.49, "oxygen_bond_angstrom": 2.018, "share_of_its_oxygens_on_Si": 0.38, "share_of_its_oxygens_on_Hf": 0.5}, "Nb": {"effective_coordination_number": 4.23, "oxygen_bond_angstrom": 1.904, "share_of_its_oxygens_on_Si": 0.22, "share_of_its_oxygens_on_Hf": 0.61}}, "Si_O_Si_bridges": 44, "oxygens_on_one_Si": 9, "O_O_bonds": 0}, "structure_from_the_learned_potentials": {"cell_angstrom": [10.5, 10.5, 29.0], "elements": "O O O Si O Si Si Si O O O O O O Si O Si Si O O O O O O Si O Si O O Si Si Si O Si O O O Si Si O O O O O O O O Si O O O Si O Si O O O O O O Si O Si O Si O Si O Si O Si O O O O O O O Hf O O O O O O Hf Hf Hf O Hf O Hf O O Hf O O O O O O O O O O Hf O O Hf O O O O Hf O Hf Hf O O O O Hf O Hf O O Hf O O O Hf Hf O O Hf Hf Hf Hf O Hf Hf O O Hf O O O O Nb Mg Nb Mg Nb O O O O Nb Mg Mg O O O O O O", "tags": "1010001111111110011110001100010101011111001110111010111000000010011100001121121121221222111112221212112112221122111122222121122111112122222122211111111111111111111111", "positions_angstrom": [[9.132, 5.954, 14.769], [4.009, 0.845, 5.856], [1.036, 2.211, 11.792], [4.506, 9.771, 5.971], [3.148, 3.468, 6.323], [2.521, 4.906, 6.92], [3.206, 4.597, 9.789], [8.587, 3.06, 9.242], [5.282, 10.245, 12.464], [2.46, 4.224, 16.077], [9.274, 2.204, 13.18], [0.844, 10.084, 12.12], [2.226, 5.555, 10.653], [6.501, 8.196, 11.447], [4.533, 1.162, 12.481], [4.399, 2.02, 8.216], [7.486, 9.611, 6.162], [3.629, 1.831, 9.719], [2.977, 0.958, 12.836], [2.596, 0.636, 10.258], [7.644, 0.229, 11.5], [7.993, 0.663, 6.021], [10.472, 0.589, 6.405], [8.596, 8.468, 5.748], [6.395, 9.806, 11.308], [6.591, 5.826, 10.758], [9.773, 7.464, 6.304], [3.448, 8.718, 5.26], [9.188, 4.302, 8.433], [1.819, 0.799, 11.694], [3.411, 1.947, 6.918], [9.073, 7.671, 14.82], [0.634, 7.739, 5.414], [10.192, 2.992, 12.126], [2.069, 1.305, 7.576], [1.75, 7.604, 12.297], [1.232, 6.01, 14.76], [0.841, 8.73, 13.021], [0.019, 5.015, 14.35], [7.031, 3.362, 9.591], [2.666, 6.396, 6.212], [0.243, 10.16, 8.801], [9.744, 8.275, 10.517], [2.606, 3.102, 9.753], [0.009, 4.46, 12.842], [9.349, 5.873, 6.231], [5.718, 9.958, 9.814], [2.433, 7.165, 10.867], [1.702, 7.983, 9.67], [8.902, 1.745, 8.299], [4.688, 1.842, 10.997], [9.834, 4.478, 6.944], [4.663, 4.392, 10.416], [6.243, 4.242, 10.78], [9.277, 2.98, 10.756], [1.863, 9.152, 7.1], [10.144, 7.732, 7.88], [6.03, 9.548, 5.389], [9.42, 3.087, 6.139], [0.948, 4.583, 7.093], [9.185, 1.55, 6.699], [3.348, 5.159, 8.277], [5.671, 7.132, 10.541], [7.209, 9.273, 7.725], [2.166, 7.961, 5.985], [5.174, 2.032, 13.751], [0.152, 8.534, 9.253], [6.66, 3.572, 12.147], [1.078, 0.036, 7.461], [4.611, 9.432, 7.568], [5.838, 8.989, 8.523], [5.655, 7.423, 8.911], [5.446, 0.633, 16.283], [3.206, 7.793, 19.559], [1.742, 4.214, 23.688], [8.721, 2.625, 18.09], [8.394, 4.294, 19.996], [4.18, 0.705, 23.738], [1.409, 9.86, 16.259], [8.364, 0.688, 19.847], [1.777, 2.467, 21.731], [10.471, 0.958, 16.305], [1.74, 0.714, 23.684], [6.993, 7.708, 23.689], [0.613, 0.808, 20.03], [5.618, 4.208, 22.215], [0.37, 4.21, 22.213], [8.286, 5.957, 23.313], [0.752, 4.211, 20.147], [7.355, 2.57, 19.649], [7.699, 0.581, 15.06], [2.029, 5.859, 19.661], [4.989, 3.776, 16.198], [4.183, 4.207, 23.739], [5.618, 0.706, 22.216], [9.431, 0.71, 23.74], [0.754, 2.593, 18.138], [1.779, 9.458, 21.73], [9.763, 8.15, 16.203], [9.434, 4.209, 23.738], [8.158, 10.097, 17.599], [0.691, 7.618, 19.951], [9.749, 2.462, 21.923], [2.42, 1.189, 15.708], [7.52, 8.232, 15.12], [8.284, 9.456, 23.314], [9.754, 9.462, 21.925], [4.501, 2.456, 21.925], [7.187, 9.465, 19.583], [3.27, 4.139, 19.856], [7.028, 5.959, 21.729], [9.752, 5.959, 21.919], [0.347, 9.573, 18.189], [4.699, 4.093, 18.344], [5.927, 5.884, 18.087], [9.79, 0.914, 18.388], [8.283, 2.459, 23.315], [4.503, 9.456, 21.922], [7.029, 9.453, 21.732], [6.993, 4.211, 23.685], [1.742, 7.707, 23.682], [4.544, 0.688, 18.316], [1.779, 5.955, 21.726], [10.111, 7.422, 18.076], [0.801, 5.698, 18.01], [4.503, 5.956, 21.922], [0.367, 0.712, 22.215], [5.786, 0.504, 19.966], [2.979, 9.888, 17.705], [5.892, 2.385, 18.208], [1.937, 9.471, 19.567], [2.092, 2.463, 19.722], [9.434, 7.707, 23.735], [8.455, 7.83, 19.329], [0.37, 7.708, 22.21], [5.621, 7.706, 22.215], [3.034, 5.956, 23.311], [3.033, 2.458, 23.314], [4.183, 7.706, 23.739], [7.366, 5.974, 19.57], [3.034, 9.455, 23.313], [7.026, 2.457, 21.732], [6.99, 0.707, 23.685], [4.678, 7.498, 18.221], [5.773, 9.239, 17.895], [4.0, 7.228, 16.144], [1.574, 7.798, 17.002], [3.376, 5.763, 18.024], [2.418, 6.297, 16.294], [9.907, 4.222, 18.707], [1.602, 2.65, 16.392], [9.164, 1.966, 15.053], [7.043, 9.83, 16.131], [1.519, 9.146, 14.47], [4.071, 7.281, 10.954], [5.904, 4.209, 20.023], [3.305, 2.403, 17.93], [5.865, 2.402, 15.445], [8.385, 4.734, 16.23], [7.712, 2.01, 11.991], [8.741, 5.766, 17.85], [9.841, 8.204, 13.516], [10.395, 3.726, 15.442], [3.157, 0.671, 19.868], [5.938, 7.698, 20.001], [7.566, 3.17, 15.481]]}, "structure_after_r2SCAN": {"cell_angstrom": [10.5, 10.5, 29.0], "elements": "O O O Si O Si Si Si O O O O O O Si O Si Si O O O O O O Si O Si O O Si Si Si O Si O O O Si Si O O O O O O O O Si O O O Si O Si O O O O O O Si O Si O Si O Si O Si O Si O O O O O O O Hf O O O O O O Hf Hf Hf O Hf O Hf O O Hf O O O O O O O O O O Hf O O Hf O O O O Hf O Hf Hf O O O O Hf O Hf O O Hf O O O Hf Hf O O Hf Hf Hf Hf O Hf Hf O O Hf O O O O Nb Mg Nb Mg Nb O O O O Nb Mg Mg O O O O O O", "tags": "1010001111111110011110001100010101011111001110111010111000000010011100001121121121221222111112221212112112221122111122222121122111112122222122211111111111111111111111", "positions_angstrom": [[8.761, 5.899, 14.421], [4.009, 0.845, 5.856], [1.094, 2.285, 11.778], [4.506, 9.771, 5.971], [3.148, 3.468, 6.323], [2.521, 4.906, 6.92], [3.188, 4.554, 9.766], [8.54, 3.054, 9.183], [5.312, 10.2, 12.482], [2.251, 4.083, 15.576], [9.263, 2.07, 13.037], [0.568, 10.227, 11.74], [2.197, 5.51, 10.604], [6.473, 8.102, 11.473], [4.424, 1.036, 12.372], [4.399, 2.02, 8.216], [7.486, 9.611, 6.162], [3.575, 1.805, 9.652], [2.886, 0.697, 12.654], [2.519, 0.624, 10.109], [7.706, 0.049, 11.53], [7.993, 0.663, 6.021], [10.472, 0.589, 6.405], [8.596, 8.468, 5.748], [6.407, 9.709, 11.325], [6.556, 5.751, 10.732], [9.773, 7.464, 6.304], [3.448, 8.718, 5.26], [9.188, 4.302, 8.433], [1.712, 0.788, 11.527], [3.411, 1.947, 6.918], [8.789, 7.618, 14.318], [0.634, 7.739, 5.414], [10.136, 2.903, 11.992], [2.069, 1.305, 7.576], [1.649, 7.671, 12.021], [0.876, 5.957, 14.368], [0.304, 8.631, 12.136], [-0.363, 4.96, 14.06], [6.984, 3.352, 9.499], [2.666, 6.396, 6.212], [0.243, 10.16, 8.801], [10.118, 8.258, 10.629], [2.56, 3.08, 9.688], [-0.286, 4.45, 12.549], [9.349, 5.873, 6.231], [5.734, 9.913, 9.842], [2.441, 7.122, 10.729], [1.842, 7.908, 9.426], [8.902, 1.745, 8.299], [4.628, 1.733, 10.917], [9.834, 4.478, 6.944], [4.622, 4.305, 10.428], [6.212, 4.167, 10.737], [9.232, 2.825, 10.643], [1.863, 9.152, 7.1], [10.144, 7.732, 7.88], [6.03, 9.548, 5.389], [9.42, 3.087, 6.139], [0.948, 4.583, 7.093], [9.185, 1.55, 6.699], [3.348, 5.159, 8.277], [5.657, 7.069, 10.518], [7.209, 9.273, 7.725], [2.166, 7.961, 5.985], [4.941, 2.05, 13.566], [0.301, 8.519, 9.186], [6.669, 3.45, 12.067], [1.078, 0.036, 7.461], [4.611, 9.432, 7.568], [5.838, 8.989, 8.523], [5.655, 7.423, 8.911], [5.13, 0.473, 15.769], [2.996, 7.621, 19.025], [1.53, 4.049, 23.088], [8.526, 2.4, 17.512], [8.166, 4.139, 19.337], [3.969, 0.54, 23.138], [1.056, 9.681, 15.577], [8.152, 0.53, 19.319], [1.566, 2.302, 21.131], [10.198, 0.823, 15.81], [1.529, 0.549, 23.084], [6.782, 7.543, 23.089], [0.404, 0.666, 19.468], [5.407, 4.043, 21.615], [0.159, 4.046, 21.612], [8.075, 5.792, 22.712], [0.488, 4.062, 19.537], [7.149, 2.4, 19.02], [7.392, 0.712, 14.745], [1.794, 5.689, 19.077], [4.788, 3.892, 15.718], [3.972, 4.042, 23.139], [5.407, 0.541, 21.616], [9.22, 0.545, 23.14], [0.577, 2.434, 17.567], [1.568, 9.294, 21.13], [9.547, 8.127, 15.664], [9.223, 4.044, 23.138], [7.899, 9.958, 17.074], [0.468, 7.429, 19.379], [9.538, 2.297, 21.322], [2.142, 1.02, 15.209], [7.235, 8.144, 14.68], [8.073, 9.292, 22.714], [9.543, 9.297, 21.325], [4.29, 2.292, 21.325], [6.985, 9.324, 18.986], [3.024, 3.984, 19.312], [6.817, 5.794, 21.129], [9.541, 5.794, 21.319], [0.109, 9.399, 17.679], [4.451, 3.96, 17.79], [5.831, 5.775, 17.37], [9.588, 0.719, 17.849], [8.072, 2.294, 22.715], [4.292, 9.291, 21.322], [6.818, 9.288, 21.132], [6.782, 4.046, 23.085], [1.531, 7.543, 23.082], [4.283, 0.507, 17.744], [1.568, 5.791, 21.126], [9.904, 7.303, 17.501], [0.609, 5.552, 17.394], [4.292, 5.792, 21.322], [0.156, 0.547, 21.615], [5.585, 0.425, 19.363], [2.839, 9.64, 17.187], [5.754, 2.276, 17.473], [1.745, 9.288, 18.958], [1.883, 2.298, 19.137], [9.223, 7.542, 23.135], [8.254, 7.716, 18.822], [0.159, 7.543, 21.61], [5.41, 7.541, 21.615], [2.823, 5.791, 22.711], [2.822, 2.293, 22.714], [3.972, 7.541, 23.139], [7.177, 5.862, 18.972], [2.823, 9.29, 22.713], [6.815, 2.292, 21.132], [6.779, 0.542, 23.085], [4.427, 7.384, 17.623], [5.581, 9.082, 17.344], [3.76, 7.075, 15.611], [1.355, 7.668, 16.489], [3.207, 5.631, 17.519], [2.164, 6.136, 15.768], [9.665, 4.073, 17.966], [1.333, 2.51, 15.802], [8.867, 2.072, 14.886], [6.732, 9.792, 15.604], [0.931, 9.1, 13.855], [4.069, 7.199, 10.924], [5.676, 4.052, 19.417], [3.175, 2.251, 17.417], [5.704, 2.407, 15.214], [7.299, 5.215, 15.762], [7.712, 1.874, 11.856], [8.507, 5.726, 17.292], [9.418, 8.046, 12.943], [10.212, 3.636, 15.082], [2.924, 0.5, 19.318], [5.715, 7.51, 19.412], [7.318, 3.335, 15.152]]}, "run_times": ["melt and quench of 2 cells with the learned potential PET-MAD, 64 runs (166 atoms): 3,460 to 5,289 s each on 4 vCPUs (AMD EPYC).", "r²SCAN relaxation, 128 runs (166 atoms): 103 to 1,461 s each on 16 vCPUs (AMD EPYC, Intel Xeon).", "HSE06 single point, 4 runs (166 atoms): 423 to 511 s each on 16 vCPUs (AMD EPYC)."]}